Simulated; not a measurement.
{"formula": "Ti4InAl", "space_group": "C2/m", "property": "magnetic ground state among collinear orders", "method": {"name": "r²SCAN", "program": "dft", "known_error": "On metals with no moment on V to Ni or in an f shell in our tests, it told rightly whether a magnet has a net moment or is an antiferromagnet in 4 of 7, gave moments to 7 of 18 that have no magnetic order, and made weak magnets' moments several times too large. Its competing phases and elements may have used any of our builds. Put on one zero, their energies agreed within 0.13 meV per atom in nine of ten, but about one magnetic run in fifty ended in another state."}, "notes": ["The moments are spins alone, and a site's is that within a sphere whose radius is about 0.4 of its atom's shortest bond.", "A label such as Ti1 counts that element's sites, in the structure's order."], "caution": "Some of these results are doubtful; see the notes after them.", "structure": {"cell": {"a": 9.777, "b": 3.035, "c": 7.727, "beta": 113.13}, "sites": [["Ti", "4i", 0.3326, 0, 0.1759], ["Ti", "4i", 0.3329, 0, 0.6582], ["In", "2a", 0, 0, 0], ["Al", "2c", 0, 0, 0.5]], "relaxed_in": "r²SCAN", "starting_structure": "a calculated one from the Alexandria database"}, "values": {"magnetic_order": "antiferromagnetic", "kind_of_order_is_decided_in_this_method": true, "net_moment_μB_per_formula_unit": 0.0, "site_moments_μB": {"Ti1": [0.73, -0.73], "Ti2": [0.29, -0.29]}, "list_of_orders": [{"order": "the ground state's order (spins opposed in half of the Ti2–Ti2 pairs at 2.79 Å)", "energy_meV_per_magnetic_atom": -18.3}, {"order": "no moments", "energy_meV_per_magnetic_atom": 0}]}, "ground_state": {"method": "r²SCAN", "program": "dft", "energy_above_hull_meV_per_atom": 39}, "notes_on_the_results": {"notes": ["By their coarse meshes of k-points, the list's energies can be several meV off.", "Spins are opposed in half of the Ti1–Ti1 pairs at 2.98 Å and in all at 3.04 Å. The spins form alternating (111) layers, 2.6 Å apart. Only some starts reach its moments, and DFT often gives such a metal moments that the real one lacks, so this one's may not be real.", "This is the lowest state found from 19 collinear starts. The list's distances and energies, per magnetic atom, are from rougher runs with fewer k-points, on one structure close to the final one. With the two compared states relaxed and with the full k-points, this state lies 14.8 meV per magnetic atom below the state without moments. The atoms that count as magnetic here are half of the Ti.", "In its magnetic order, a distortion strains the crystal by up to 0.8% and shifts atoms by up to 0.02 Å, which is averaged out in the structure that is given."]}}